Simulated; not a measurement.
{"formula": "Zr3Ni2AuAl3", "space_group": "P-62m", "property": "relaxed structure and formation energy", "method": {"name": "r²SCAN", "program": "our DFT code", "known_error": "On alloys and other crystals with few anions or none in our tests, it missed measured formation enthalpies by 0.05 eV per atom and volumes by 1.5% on average. Its competing phases and elements may have used any of our builds. Put on one zero, their energies agreed within 0.13 meV per atom in nine of ten, but about one magnetic run in fifty ended in another state."}, "notes": ["A learned potential took the relaxation's first steps, and DFT finished it. No distortion of lower symmetry was looked for, except any that an order of spins or orbitals brings, so the crystal may be unstable against one.", "The values with spin–orbit coupling rest on a further run, with no atom moved. All the others leave it out. In our tests on six compounds, our DFT code and VASP differed by 0.01 eV per atom on average in the coupling's effect on the formation energy.", "The hull is built from a list of measured and predicted phases of these elements, in the same method. Most of those were relaxed by a learned potential and then loosely by DFT, which in a few left the potential's cell as it was.", "In our tests the cohesive energies of 22 transition metals missed by 0.4 eV per atom on average, and a compound carries its elements' errors in proportion.", "The states at the Fermi level are averaged over about 0.1 eV.", "The formation energy is relative to ω-Zr (lower in r²SCAN than its usual form), ferromagnetic fcc Ni, fcc Au and fcc Al.", "Our list of phases has no other structure of this formula, so none was compared."], "structure": {"cell": {"a": 6.659, "c": 3.94}, "sites": [["Zr", "3f", 0.4265, 0, 0], ["Ni", "2d", "1/3", "2/3", 0.5], ["Au", "1a", 0, 0, 0], ["Al", "3g", 0.7414, 0, 0.5]], "relaxed_in": "r²SCAN", "before_relaxation": {"source": "a calculated one from the Open Quantum Materials Database", "space_group": "P-62m", "cell": {"a": 6.765, "c": 3.893}, "sites": [["Zr", "3f", 0.4233, 0, 0], ["Ni", "2d", "1/3", "2/3", 0.5], ["Au", "1a", 0, 0, 0], ["Al", "3g", 0.7386, 0, 0.5]]}}, "values": {"formation_energy_eV_per_atom": -0.639, "energy_above_hull_meV_per_atom": 61, "cohesive_energy_eV_per_atom": 5.15, "band_gap_eV": 0.0, "states_at_fermi_level_per_eV_per_atom": 0.48, "unenhanced_sommerfeld_coefficient_mJ_per_K2_per_mol_of_atoms": 1.14, "density_g_per_cm3": 7.34, "volume_Å3_per_atom": 16.81, "magnetic_order": "none", "formation_energy_with_spin_orbit_eV_per_atom": -0.653, "band_gap_with_spin_orbit_eV": 0.0, "states_at_fermi_level_with_spin_orbit_per_eV_per_atom": 0.49, "dimensions_of_bonding": 3, "is_polar": false, "nearest_neighbours_Å": {"Ni–Al": 2.51, "Au–Al": 2.62, "Zr–Ni": 2.8}, "neighbours": {"Zr": "4 Ni at 2.80 Å, 1 Au at 2.84 Å, 6 Al (2 at 2.88 and 4 at 3.17 Å) and 4 Zr at 3.44 Å", "Ni": "3 Al at 2.51 Å and 6 Zr at 2.80 Å", "Au": "6 Al at 2.62 Å and 3 Zr at 2.84 Å", "Al": "2 Ni at 2.51 Å, 2 Au at 2.62 Å, 6 Zr (2 at 2.88 and 4 at 3.17 Å) and 2 Al at 2.98 Å"}, "shortest_distances_of_other_pairs_Å": {"Ni–Ni": 3.84, "Au–Au": 3.94}, "lowest_mixture_of_other_formulas": [{"formula": "ZrNiAl", "space_group": "P-62m", "share_of_atoms": 0.5, "formation_energy_eV_per_atom": -0.677, "structure_is_from": "the Materials Project"}, {"formula": "Zr3NiAu2Al3", "space_group": "P-62m", "share_of_atoms": 0.5, "formation_energy_eV_per_atom": -0.721, "structure_is_from": "OQMD"}], "energy_above_that_mixture_meV_per_atom": 61}, "notes_on_the_results": {"notes": ["No lower state came from starting with parallel or opposed spins."]}, "run_times": {"relaxation_and_ground_state": ["The learned potential PET-OMat, first guess at the structure, which DFT may not use (9 atoms): 9 s on 4 vCPUs (AMD EPYC).", "Our DFT code, r²SCAN single point, 12 runs: from 9 s (9 atoms, 243 k-points, light settings) to 55 s (18 atoms, 135 k-points, spin-polarised, light settings) on 4 vCPUs (AMD EPYC), summing to 4.2 min.", "Our DFT code, r²SCAN single point, 2 runs (18 atoms, spin-polarised, light settings): 26 s (162 k-points) and 29 s (180 k-points) on 16 vCPUs (AMD EPYC).", "Our DFT code, r²SCAN relaxation (9 atoms, 360 k-points, 5 steps): 23 s on 4 vCPUs (AMD EPYC).", "Our DFT code, r²SCAN single point with band energies (9 atoms, 360 k-points, bands at 144 k-points): 10 s on 16 vCPUs (AMD EPYC).", "Our DFT code, r²SCAN single point with density of states (9 atoms, 200 k-points, 1,600-point k-mesh for the density of states): 16 s on 4 vCPUs (AMD EPYC).", "Our DFT code, r²SCAN+SOC single point with density of states (9 atoms, 200 k-points, 1,600-point k-mesh for the density of states): 27 s on 16 vCPUs (AMD EPYC).", "Together these used 45 vCPU-minutes."]}}